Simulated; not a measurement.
{"formula": "LiCoTiSe3", "space_group": "P2_1/m", "property": "Bader charges", "method": {"name": "r²SCAN, with Bader's analysis of the density", "program": "our DFT code", "known_error": "In our tests on over 100 crystals, our DFT code's and VASP's mean charges of an element differed by 0.01 e in the median, and by about 0.3 e at most, in perchlorates, where our DFT code's match a calculation with all the electrons."}, "notes": ["Sites are numbered by element in the order of the structure's list, and are given only where an element's atoms differ by 0.05 e or more.", "A Bader charge is not an oxidation state: in a salt it's usually smaller, and in an alloy it also counts how the atoms share the space.", "Our own script averages the atoms' charges, and gives any maximum of the density on a bond between two like atoms of a non-metal or metalloid to those atoms.", "The remaining notes are on the crystal's structure and ground state.", "r²SCAN's large moments can open a gap in a chalcogenide or pnictide of Fe, Co or Ni that is really a metal, as FeSe is, though a real gap may also be over twice as wide.", "r²SCAN can choose the wrong magnetic order, or give one to a crystal that really has none.", "r²SCAN puts the magnetic metals Cr, Fe and Co too low in energy beside many of their compounds, so this crystal's energy above the hull may be too high."], "caution": "The crystal's structure or ground state is in some doubt; see the notes after the results.", "structure": {"cell": {"a": 7.515, "b": 3.65, "c": 9.734, "beta": 110.46}, "sites": [["Li", "2e", 0.2083, 0.25, 0.1539], ["Co", "2e", 0.0729, 0.25, 0.6075], ["Ti", "2e", 0.7015, 0.25, 0.1722], ["Se", "2e", 0.063, 0.25, 0.847], ["Se", "2e", 0.562, 0.25, 0.8749], ["Se", "2e", 0.7456, 0.25, 0.4387]], "relaxed_in": "r²SCAN", "starting_structure": "a calculated one from the Alexandria database"}, "values": {"mean_charges_e": {"Li": 0.9, "Co": 0.48, "Ti": 1.67, "Se": -1.02}, "charges_of_unlike_sites_e": {"Se1": -1.13, "Se2": -1.16, "Se3": -0.77}, "mean_basin_volumes_Å3": {"Li": 4.2, "Co": 12.9, "Ti": 9.9, "Se": 32.3}}, "ground_state": {"method": "r²SCAN", "program": "our DFT code", "energy_above_hull_meV_per_atom": 35, "magnetic_order": "antiferromagnetic"}, "notes_on_the_results": {"notes": ["The remaining notes are on the crystal's structure and ground state.", "The crystal's relaxation moved far from the starting structure."]}, "run_times": {"this_property": ["Our DFT code, r²SCAN single point with Bader charges (24 atoms, 96 k-points, spin-polarised): 3.6 min on 16 vCPUs (Intel Xeon)."]}}